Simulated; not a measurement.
{"formula": "ScHfPd4Ga2", "space_group": "P-6m2", "property": "plasma frequency and Fermi velocity", "method": {"name": "r²SCAN", "program": "The DFT code and BoltzTraP2 26.3.1", "known_error": "In our tests on 28 metals, its plasma frequencies missed the measured ones by 13% in the median and were mostly too high, most of all in the magnets Fe and FeSn, at 1.7 and 2.6 times the measured."}, "notes": ["BoltzTraP2 interpolated the bands from 135 irreducible k-points. The sums over the Fermi surface are at 300 K, without spin–orbit coupling. The plasma frequency is Drude's, unscreened. All electrons are taken to have one mean free path λ, which isn't calculated. Correlations that make electrons heavier are left out."], "values": {"plasma_frequency_eV": 4.68, "rms_fermi_velocity_1e5_m_per_s": 5.05, "resistivity_times_mean_free_path_1e-16_ohm_m2": 12.1, "lowest_plasma_frequency_eV": 3.27, "highest_plasma_frequency_eV": 5.25, "resistivity_times_mean_free_path_along_best_axis_1e-16_ohm_m2": 9.94, "resistivity_times_mean_free_path_along_worst_axis_1e-16_ohm_m2": 21.8}, "structure": {"cell": {"a": 4.272, "c": 8.553}, "sites": [["Sc", "1a", 0, 0, 0], ["Hf", "1d", "1/3", "2/3", 0.5], ["Pd", "2g", 0, 0, 0.3393], ["Pd", "2h", "1/3", "2/3", 0.1666], ["Ga", "2i", "2/3", "1/3", 0.2444]], "relaxed_in": "r²SCAN", "starting_structure": "a calculated one from the Open Quantum Materials Database"}, "ground_state": {"method": "r²SCAN", "program": "dft", "energy_above_hull_meV_per_atom": 26, "magnetic_order": "none"}, "notes_on_the_results": {"notes": ["The plasma frequency is 5.25 eV in the ab plane and 3.27 along c, with a root mean square of 4.68. On their own k-mesh, these sums have 0.56 states per eV and atom at the Fermi level.", "The resistivity times λ is 9.94 × 10⁻¹⁶ Ω m² in the ab plane and 21.8 along c, with a harmonic mean of 12.1."]}, "run_times": {"this_property": ["r²SCAN single point with band energies, 2 runs (8 atoms, 405 k-points): 22 s (bands at 64 k-points) and 32 s (bands at 135 k-points) on 4 vCPUs (AMD EPYC).", "r²SCAN single point with band energies (8 atoms, 405 k-points, bands at 320 k-points): 29 s on 16 vCPUs (AMD EPYC).", "BoltzTraP2, band interpolation and Boltzmann transport, 2 runs (8 atoms, 5 bands): 6 s (64 irreducible k-points) and 6 s (135 irreducible k-points) on 4 vCPUs (Intel Xeon).", "Together these used 12 vCPU-minutes."]}}